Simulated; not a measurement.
{"formula": "Sb2SeS2", "space_group": "R-3m", "property": "Seebeck coefficient against doping and temperature", "of": {"carriers": "holes"}, "method": {"name": "Boltzmann equation at a constant relaxation time, on r²SCAN's bands with spin–orbit coupling and without rVV10", "program": "The DFT code and BoltzTraP2 26.3.1", "known_error": "In our tests on 18 doped crystals with gaps under 1 eV in r²SCAN, it missed 76 measured coefficients by 24 μV/K in the median, and nine in ten by under 100. Our checks add no k-points between the lines that a note describes, so a value can occasionally be off by several times what they show, above all where many bands cross near an edge, as in a supercell."}, "notes": ["The undoped values hang on the gap, and the coefficient above all on the assumption that electrons and holes have the same relaxation time. At 300 K they hold only for a perfect crystal, since a real one's defects can outnumber so few carriers.", "Each mass is that of one parabolic band with as many holes and the same conductivity or Seebeck coefficient. Those are of the holes alone, and count the undoped crystal's own among them.", "The values without an axis are for grains of all orientations side by side.", "While one sign of carrier conducts, the coefficient depends on how the relaxation time changes with energy, and not on its length. The second set of values has scattering in proportion to the density of states, which in doped crystals missed measurements by more, nearly always falling short, and sometimes had the wrong sign.", "Doping only moves the Fermi level in the static crystal's bands, which is crude at 10²¹ per cm³. Phonon drag and polarons are left out, and whether the crystal can be so doped or so heated isn't calculated.", "The remaining notes are on the crystal's structure and ground state.", "Without spin–orbit coupling, a narrow gap in r²SCAN+rVV10 of a compound of Sb, Te, Hg or Tl can be too wide as well as too narrow.", "With spin–orbit coupling a gap in r²SCAN+rVV10 is usually too narrow, so it needn't be nearer the real one than the gap without."], "caution": "Some of these results are doubtful; see the notes after them.", "structure": {"cell": {"a": 3.938, "c": 28.288}, "sites": [["Sb", "6c", 0, 0, 0.4013], ["Se", "3a", 0, 0, 0], ["S", "6c", 0, 0, 0.2158]], "relaxed_in": "r²SCAN+rVV10", "starting_structure": "a calculated one from the Open Quantum Materials Database"}, "values": {"net_doping_per_cm3": [1e+18, 1e+19, 1e+20, 1e+21], "seebeck_coefficient_microvolt_per_K": {"300 K": [599, 402, 215, 74], "600 K": [512, 499, 306, 131], "900 K": [-5, 351, 355, 172]}, "seebeck_coefficient_with_scattering_by_density_of_states_microvolt_per_K": {"300 K": [522, 327, 150, 39], "600 K": [-206, 401, 236, 75], "900 K": [-315, -214, 256, 112]}, "seebeck_coefficient_by_axis_microvolt_per_K": {"a": {"300 K": [604, 407, 220, 77], "600 K": [444, 504, 312, 136], "900 K": [-92, 289, 359, 176]}, "c": {"300 K": [589, 392, 206, 68], "600 K": [672, 490, 296, 122], "900 K": [528, 519, 346, 161]}}, "conductivity_over_relaxation_time_1e18_per_ohm_m_s": {"300 K": [0.051, 0.51, 5.1, 47], "600 K": [0.058, 0.47, 4.6, 42], "900 K": [0.45, 0.57, 4.1, 37]}, "conductivity_over_relaxation_time_by_axis_1e18_per_ohm_m_s": {"a": {"300 K": [0.048, 0.48, 4.8, 47], "600 K": [0.061, 0.46, 4.6, 43], "900 K": [0.58, 0.62, 4.2, 38]}, "c": {"300 K": [0.056, 0.56, 5.5, 46], "600 K": [0.052, 0.48, 4.7, 40], "900 K": [0.19, 0.46, 3.9, 34]}}, "undoped_seebeck_coefficient_microvolt_per_K": {"300 K": -336, "600 K": -120, "900 K": -58}, "undoped_seebeck_coefficient_with_scattering_by_density_of_states_microvolt_per_K": {"300 K": -907, "600 K": -466, "900 K": -314}, "undoped_seebeck_coefficient_by_axis_microvolt_per_K": {"a": {"300 K": -532, "600 K": -232, "900 K": -138}, "c": {"300 K": 924, "600 K": 668, "900 K": 516}}, "undoped_conductivity_over_relaxation_time_1e18_per_ohm_m_s": {"300 K": 6e-05, "600 K": 0.042, "900 K": 0.46}, "undoped_conductivity_over_relaxation_time_by_axis_1e18_per_ohm_m_s": {"a": {"300 K": 7.8e-05, "600 K": 0.055, "900 K": 0.61}, "c": {"300 K": 2.4e-05, "600 K": 0.016, "900 K": 0.17}}, "undoped_carriers_of_each_sign_per_cm3": {"300 K": 370000000000000.0, "600 K": 2.9e+17, "900 K": 3.8e+18}, "fermi_level_below_the_valence_band_top_eV": {"300 K": [-0.1, -0.04, 0.03, 0.15], "600 K": [-0.27, -0.16, -0.03, 0.13], "900 K": [-0.36, -0.29, -0.12, 0.09]}, "conductivity_mass_in_electron_masses": {"300 K": [0.56, 0.56, 0.56, 0.6], "600 K": [0.6, 0.6, 0.61, 0.67], "900 K": [0.69, 0.69, 0.69, 0.76]}, "seebeck_mass_in_electron_masses": {"300 K": [2.3, 2.3, 2.3, 2.6], "600 K": [2.5, 2.5, 2.5, 2.5], "900 K": [null, 2.5, 2.5, 2.5]}, "highest_power_factor_over_relaxation_time_1e10_W_per_m_K2_s": {"300 K": 30, "600 K": 74, "900 K": 110}, "doping_at_that_power_factor_per_cm3": {"300 K": 4e+20, "600 K": 7e+20, "900 K": 1e+21}, "seebeck_coefficient_at_that_power_factor_microvolt_per_K": {"300 K": 117, "600 K": 152, "900 K": 172}, "gap_of_these_bands_eV": 0.56}, "ground_state": {"method": "r²SCAN+rVV10", "program": "dft", "energy_above_hull_meV_per_atom": 76, "magnetic_order": "none"}, "notes_on_the_results": {"notes": ["The undoped crystal's own electrons and holes change the coefficient by 10 μV/K or more up to 10¹⁸ per cm³ at 600 K and up to 10¹⁹ at 900 K, and the second set's often at heavier doping and lower temperature too. Those values, of which some even have their sign reversed, hang on the gap, and on giving electrons and holes the same relaxation time. r²SCAN usually makes a gap too narrow. HSE06 gives these bands a gap of 0.76 eV.", "The bands have a gap of 0.56 eV, against a gap of 0.67 eV without spin–orbit coupling.", "Within 0.3 eV of their top, the valence bands have maxima at Γ (one valley), at a point near k = (0.27, 0, 0.94) (6 valleys, 0.01 eV lower) and at a point near k = (0.17, 0.42, 1) (6 valleys, 0.28 eV lower). Here k is in the reciprocal axes of the conventional cell. Valleys with a barrier of under 15 meV between them count as one. Where two bands cross, the interpolation can make the crossing look like a valley.", "The sums count the calculated bands' states within 1.2 eV of the band edges, with BoltzTraP2's limit on the Fermi function's argument (fd._FD_XMAX) set to 60. For the second set, our script finds the mean squared velocity at each energy in bins of 0.005 meV, on up to eight randomly shifted k-meshes.", "BoltzTraP2 interpolated the bands from 2,007 k-points that symmetry leaves distinct, and misses further points near the edges by about 1 meV. The crystal's lattice planes lie up to 9.4 Å apart, so each k-point near a band edge was put on a line of 16 across the zone, at right angles to those planes. As a check, the sums were repeated with lines of half as many, and with a Fourier series that is smoother from one line to the next, each time with other random shifts. That changes the given tables of Seebeck coefficients and conductivities by 1% or less, with a coefficient's size taken as at least 86 μV/K and at most 500. A Seebeck mass is also null where the coefficient is under 10 μV/K in size.", "The highest power factor is sought among the dopings of 10¹⁷ to 10²¹ per cm³ that give the coefficient the carriers' own sign, and leave the Fermi level within 0.5 eV of the gap. At 900 K it is still rising at one of those limits."]}, "run_times": {"this_property": ["r²SCAN single point, 2 runs (5 atoms): 3 s (100 k-points) and 5 s (392 k-points) on 4 vCPUs (AMD EPYC).", "r²SCAN single point with band energies, 3 runs (5 atoms, 242 k-points): from 7 s (bands at 33 k-points) to 11 s (bands at 104 k-points) on 4 vCPUs (AMD EPYC), summing to 25 s.", "r²SCAN+SOC single point with band energies, 3 runs (5 atoms, 169 k-points): from 6 s (bands at 48 k-points) to 22 s (bands at 188 k-points) on 16 vCPUs, summing to 42 s.", "r²SCAN+SOC single point with band energies, 7 runs (5 atoms, 169 k-points): from 35 s (bands at 235 k-points) to 1.9 min (bands at 236 k-points) on 4 vCPUs (Intel Xeon), summing to 9.6 min.", "BoltzTraP2, band interpolation and Boltzmann transport, 3 runs (5 atoms, 5 bands): from 11 s (1,011 irreducible k-points) to 32 s (2,007 irreducible k-points) on 4 vCPUs (AMD EPYC), summing to 68 s.", "BoltzTraP2, band interpolation and search for valleys (5 atoms, 5 bands, 364 irreducible k-points): 4 s on 4 vCPUs (AMD EPYC).", "Together these used 57 vCPU-minutes."]}}